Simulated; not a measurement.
{"material": "amorphous Hf₈₉Al₁₁ oxynitride with 5% N", "nominal_atomic_percent": {"Al": 3.8, "Hf": 30.72, "N": 3.27, "O": 62.21}, "how_its_cells_were_made": "The learned potential PET-MAD-S 1.6 cooled 6 melts of about 100 atoms (starting temperature 4100 to 4500 K) at 90 to 290 K/ps, with its pressure corrected to DFT's, to 45% of their starting temperature, and then to 300 K in a few ps. VASP, in r²SCAN+rVV10 without spin, then relaxed each glass's atoms and volume at 0 K. Springs kept the hot anions from pairing. So fast a quench leaves more disorder than a real glass has, and the composition may really crystallise or unmix.", "cell": "Number 6 of 6. One cell's values scatter about the glass's.", "atoms_in_the_cell": {"Al": 3, "Hf": 31, "N": 3, "O": 62}, "structure": {"method": "A learned potential's quench, last relaxed in r²SCAN+rVV10 by our DFT code.", "cubic_cell_side_angstrom": 10.652, "positions_angstrom": {"Al": [[8.19, 6.73, 2.32], [3.57, 2.66, 2.97], [9.27, 9.45, 0.23]], "Hf": [[7.42, 4.79, 0.41], [3.8, 5.25, 9.97], [6.6, 5.6, 7.5], [5.76, 0.83, 4.18], [5.53, 7.88, 1.63], [6.18, 4.47, 3.88], [7.0, 1.81, 1.41], [3.07, 0.82, 6.1], [1.97, 2.94, 8.17], [6.73, 10.32, 9.59], [0.7, 0.65, 2.73], [7.54, 2.27, 6.74], [6.53, 9.27, 6.32], [10.34, 0.21, 6.01], [9.21, 8.15, 7.84], [1.56, 7.99, 6.38], [1.09, 3.51, 5.01], [2.65, 5.67, 2.99], [4.05, 8.32, 9.24], [9.66, 1.72, 10.17], [4.04, 0.2, 1.1], [1.63, 3.15, 0.69], [9.72, 4.52, 8.33], [0.58, 6.32, 10.51], [0.47, 8.2, 2.54], [8.33, 9.62, 3.31], [3.39, 8.84, 4.11], [9.21, 6.01, 5.09], [1.48, 10.4, 8.92], [3.61, 5.68, 6.46], [5.08, 2.55, 8.96]], "N": [[7.46, 0.72, 3.03], [8.15, 0.41, 0.21], [0.47, 4.2, 9.91]], "O": [[10.12, 6.57, 8.79], [3.55, 4.29, 8.11], [1.08, 6.4, 1.9], [7.84, 5.26, 9.09], [7.5, 7.4, 6.91], [8.24, 2.99, 0.21], [4.71, 9.75, 2.66], [0.5, 3.9, 7.02], [9.26, 1.79, 5.86], [2.72, 9.05, 7.9], [6.8, 8.91, 4.39], [4.04, 7.21, 2.89], [7.63, 5.9, 3.89], [10.36, 4.73, 4.31], [2.78, 4.86, 1.02], [5.34, 9.33, 0.14], [10.48, 8.09, 0.49], [4.7, 6.96, 0.09], [8.42, 4.79, 6.55], [4.6, 10.07, 5.4], [2.63, 2.83, 6.2], [10.36, 10.38, 9.8], [7.63, 8.43, 1.76], [10.18, 10.0, 4.22], [1.91, 3.53, 2.96], [10.64, 1.98, 1.38], [6.67, 1.27, 8.39], [6.47, 2.79, 4.87], [8.55, 9.78, 6.69], [0.26, 9.3, 7.52], [4.34, 4.29, 3.15], [6.16, 3.59, 7.58], [4.83, 6.49, 8.21], [1.23, 1.0, 7.26], [9.96, 9.96, 1.89], [7.03, 3.67, 2.22], [2.57, 1.47, 1.78], [10.23, 7.34, 6.14], [3.24, 3.03, 10.06], [1.96, 6.36, 7.29], [1.97, 9.68, 2.58], [2.0, 9.87, 5.38], [3.79, 1.58, 4.36], [8.2, 8.8, 9.49], [1.2, 1.69, 9.7], [5.44, 1.19, 10.57], [9.42, 7.53, 3.41], [5.55, 5.4, 5.71], [6.66, 0.61, 5.98], [5.56, 4.22, 10.21], [9.03, 5.83, 1.04], [0.89, 1.51, 4.53], [2.45, 5.08, 4.91], [3.68, 1.37, 8.01], [5.05, 1.77, 2.28], [2.38, 6.86, 9.81], [6.52, 6.15, 1.73], [5.59, 9.21, 8.16], [9.07, 2.58, 8.39], [3.65, 7.58, 5.7], [2.91, 9.92, 10.33], [1.66, 7.56, 4.13]]}}, "density": {"method": "The volume that VASP's r²SCAN+rVV10 gave after the learned potential's quench.", "known_error": "It was 4% from the measured density (root mean square) in 45 oxide glasses and dense films.", "g_per_cm3": 9.13}, "thermal_conductivity": {"method": "Calculated by the harmonic theory of Allen and Feldman, in r²SCAN+rVV10 without spin, by our plane-wave PAW DFT code. That relaxed the cell's atoms again at its volume, to 0.003 eV/Å, and found its force constants by perturbation theory, at 500 eV and Γ. They were interpolated to 4×4×4 wavevectors, with the long-ranged forces of the Born charges. A mode's diffusivity sums its couplings to the others by the heat flux, and we gave that sum's delta function a Gaussian's standard deviation of 1.2 meV, which is four spacings of the lower half of the modes. The modes have Bose–Einstein statistics, and the structure is frozen at every temperature. Anharmonicity, the long free paths of sound waves, any electrons' heat and a film's interfaces are left out.", "known_error": "It usually reads low, and it failed its check on films. For about 55 bulk oxide glasses at room temperature, it gave a median 0.8 of the measured value, and 0.65 to 1.1 for eight in ten. About a quarter of those were measured as diffusivities, which we multiplied by our own heat capacities. For 19 oxide and nitride films the median was 0.8 too, but that range was 0.5 to 1.6, and it predicted the changes between one laboratory's films no better than assuming none. In–Zn and In–Ga–Zn oxides read 0.45 to 0.75, and no oxide of Hf or Zr could be checked. Other temperatures are nearly unchecked, and the cold values can be much lower still, as Si₃N₄'s was at 100 K.", "at_300_k_w_per_m_k": 0.842, "along_x_y_and_z_at_300_k_w_per_m_k": [0.803, 0.843, 0.879], "by_temperature_w_per_m_k": {"100 K": 0.402, "150 K": 0.558, "200 K": 0.682, "250 K": 0.774, "300 K": 0.842, "400 K": 0.927, "500 K": 0.975, "600 K": 1.0}}, "dielectric_response": {"method": "Perturbation theory in r²SCAN+rVV10 by our DFT code, on a shifted 2×2×2 mesh, with the ions' part from the harmonic modes at Γ. One soft mode can dominate that part in a cell.", "known_error": "These weren't themselves checked against measurements. In 356 oxide cells both constants were a median 2% above those of a method in VASP, whose static constant erred by about 25% against measured oxides. That one was 1.6 to 1.8 times too high for five of nine films with much La or Zr, and only 0.4 to 0.6 of the four highest measured constants, those of Nb₂O₅, SrTa₂O₆, LaLuO₃ and a bismuth borate.", "electronic_dielectric_constant": 4.4, "static_dielectric_constant": 19.1, "mean_born_charges_e": {"Al": 3.05, "Hf": 4.97, "N": -3.05, "O": -2.49}}, "notes_on_the_results": {"remarks": ["1 of the 6 melts showed Bragg peaks at first, and ended amorphous only when cooled again, faster."]}, "run_times": ["r²SCAN+rVV10 relaxation, perturbation theory with a field and Allen–Feldman sums in our DFT code (99 atoms): 944 s on 16 vCPUs (AMD EPYC)."]}